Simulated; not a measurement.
{"formula": "La2Au2Zn", "space_group": "C2/m", "property": "optical response and colour of a metal", "method": {"name": "r²SCAN", "program": "dft", "known_error": "In our tests on 21 metals, its reflectance near 633 nm missed the measured one by 4 percentage points in the median, but by 19 to 28 in copper, TiN and AuAl₂, and in an earlier test by 38 in VN."}, "notes": ["The spectrum is that of independent particles, without local fields or spin–orbit coupling. The free electrons' damping isn't calculated, but taken as 0.1 eV. The transitions between bands are smeared by 0.1 eV, and their lifetimes, which would smooth peaks and dips, are left out.", "A reflectance is a flat surface's at normal incidence, and the colour is that of its mirror reflection in daylight. They and ε are means over polarisations. The film is free-standing and has that mean ε, and the sunlight is AM1.5G. The sphere is far smaller than the wavelength, and a value for a range is a mean over photon energy.", "r²SCAN puts the filled d bands of Au too high, so any transitions from them begin too low, in a true metal by some tenths of an eV. r²SCAN misplaces the f levels of La, so the transitions from or to them are unreliable.", "The lowest plasmon is taken as the first energy at which ε₁ rises through zero with an ε₂ under 2, or under 5 if that zero is sharp. The strongest peak of energy loss can lie far higher. Over 8 eV ε₁ often grazes zero, so the plasmon can be many eV wide, and another zero could have counted. Its energy hasn't been tested against measurement."], "structure": {"cell": {"a": 11.028, "b": 4.511, "c": 11.294, "beta": 117.26}, "sites": [["La", "4i", 0.0194, 0, 0.3456], ["La", "4i", 0.1884, 0, 0.1115], ["Au", "4i", 0.3508, 0, 0.4279], ["Au", "4i", 0.4767, 0, 0.1196], ["Zn", "4i", 0.278, 0, 0.653]], "relaxed_in": "r²SCAN", "starting_structure": "a calculated one from the Alexandria database"}, "values": {"unscreened_plasma_energy_of_free_electrons_eV": 2.78, "least_unscreened_plasma_energy_over_polarisations_eV": 2.54, "polarisation_of_plasmon_and_onset": "in the direction in which the crystal conducts best", "lowest_plasmon_eV": 11.77, "interband_onset_eV": null, "reflectance_percent": {"450 nm": 52, "550 nm": 59, "633 nm": 65, "650 nm": 66}, "permittivity_at_633_nm": {"ε1": -9.8, "ε2": 14}, "interband_ε2": {"0.5 eV": 105, "0.75 eV": 66, "1 eV": 47, "1.25 eV": 32, "1.5 eV": 22, "2 eV": 13, "3 eV": 6.3, "5 eV": 7.7}, "plasmonic_quality_−ε1/ε2_at_633_nm": 0.72, "colour_CIELAB": {"L*": 82, "a*": 2, "b*": 8, "C*": 8}, "sunlight_absorbed_by_an_opaque_piece_percent": 35, "daylight_through_a_10_nm_film_percent": 36, "width_of_hyperbolic_range_eV": 0.0, "absorption_of_a_small_sphere_in_water_um2_per_um3": {"400 to 700 nm": 29, "700 to 1350 nm": 4.6}, "mean_interband_ε2_from_800_to_2500_nm": 50}, "ground_state": {"method": "r²SCAN", "program": "dft", "energy_above_hull_meV_per_atom": 40, "magnetic_order": "none"}, "notes_on_the_results": {"notes": ["The free electrons' plasma energy is 2.78 eV (2.9 along b, 2.9 at 45° from a and 2.5 at 18° from c). The plasmon is given for light polarised in the direction in which the crystal conducts best. That polarisation's ε₁ first rises through zero at 3.38 eV, but with an ε₂ of 4.4 that is too damped to count as a plasmon. With such a loss a zero counts only if its width is under a fifth of its energy, and this one's width is 1.58 eV. The lowest zero that is sharp, or has little loss, is the plasmon at 11.77 eV.", "Up to 8 eV, the mean ε₂ of the transitions between bands has a local peak of 7.7 at 5.2 eV. For light polarised in the direction in which the crystal conducts best, the ε₂ of the transitions between bands is already over 1 at 0.3 eV, the lowest energy that is looked at, so no onset is given. A clear window, in which it stays under 1 just above the plasmon, is looked for only where the plasmon lies under 5 eV.", "At 633 nm, depending on the polarisation, the reflectance runs from 60 to 69%, a contrast of 9 points.", "The absorption of a small sphere of it in water has no strong, clear peak between 0.5 and 5 eV. The sphere's plasmon needs ε₁ near −3.5 and a small ε₂.", "From 3.13 eV to 4.30 eV, ε₁ is negative for one polarisation and positive for another, and that is the widest of several such stretches. But to count as hyperbolic it has to be larger in size than ε₂ in both, and no such range is 0.05 eV wide. Within that stretch it comes nearest at 3.73 eV, where ε is −1.3 + 4.9i at 17° from a and 1.1 + 4.6i along b."]}, "run_times": {"this_property": ["r²SCAN single point with independent-particle optics (10 atoms, 288 k-points, 144-point k-mesh for the optics, 192 bands, k·p interpolation between the k-points): 62 s on 16 vCPUs (AMD EPYC)."]}}